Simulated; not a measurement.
{"formula": "HfNi4Ir", "space_group": "F-43m", "property": "magnetic moments under pressure", "method": {"name": "r²SCAN, from cells of slightly less and more volume with the shape and atoms relaxed, at 0 K", "program": "dft", "known_error": "In our tests of r²SCAN on three strongly magnetic metals, the net moment's fall with pressure was within 12% of the measured one in two of them, but three times too small in YFe₂, and in 29 crystals whose d ln m/d ln V was 1 or more, another meta-GGA found no magnetic order in half, and typically differed by a factor of two in the rest."}, "notes": ["The values leave out spin–orbit coupling."], "caution": "The crystal's structure or ground state is in some doubt; see the notes after the results.", "structure": {"cell": {"a": 6.681}, "sites": [["Hf", "4a", 0, 0, 0], ["Ni", "16e", 0.6235, 0.6235, 0.6235], ["Ir", "4c", 0.25, 0.25, 0.25]], "relaxed_in": "r²SCAN", "starting_structure": "a calculated one from the Alexandria database"}, "values": {"log_moment_slope_with_log_volume": 1.58, "hydrostatic_bulk_modulus_GPa": 235}, "ground_state": {"method": "r²SCAN", "program": "dft", "energy_above_hull_meV_per_atom": 1, "magnetic_order": "ferromagnetic"}, "notes_on_the_results": {"notes": ["With 2% less and more volume (steps of 0.02 in ln V), and the shape and atoms relaxed, in the same magnetic order, the pressure changes by +4.92 and −4.48 GPa, which is a bulk modulus of 235 GPa.", "The integral of the spin density's size, which is 0.42 μB per atom, changes by −3.11% when squeezed and by +3.21% when stretched, so d ln m/d ln V is 1.58. The net moment changes by −0.035 and +0.035 μB per formula unit.", "The remaining notes are on the crystal's structure and ground state.", "DFT often gives a metal weak moments that the real one lacks, so this one's may not be real."]}, "run_times": {"this_property": ["r²SCAN relaxation in a fixed cell, 3 runs (6 atoms, 11×11×11 k-mesh, spin-polarised, 3 steps): 14 to 15 s each on 16 vCPUs (AMD EPYC), summing to 43 s."]}}